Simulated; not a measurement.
{"material": "I4/mmm VNi₃(001) on I4/mmm ZrAl₃(001)", "family": "joints between two conductors", "design": {"substrate": "ZrAl3", "film": "VNi3", "fit": 1}, "method": "One abrupt interface between two stoichiometric slabs in vacuum, at 0 K, with the film strained to the substrate. Each crystal was relaxed beforehand in r²SCAN+rVV10 in VASP. The learned potential PET-MAD ranked its faces and endings, and with D3 chose the arrangement, and but for a ferromagnet set the film's thinning and inner displacements and each slab's far face, which DFT holds as they are. r²SCAN+rVV10 in our DFT code (PAW, 480 eV, dipole correction) relaxed up to 6 Å on each side of the interface, and the same atoms of each slab alone, for up to three pairs of endings. The values are those of the pair with the highest work of separation less what its two cuts cost in the potential.", "check_against_measurements": {"summary": "The works were compared with published values for 30 pairs. The 6 pairs of solid elements, whose values rest on estimated surface energies, were 0.27 J/m² off (root mean square), but the 24 of a metal on a carbide, nitride or boride, mostly measured as liquid drops and then raised by 28% (the median by which the solid metals' calculated surface energies exceed their liquids' measured surface tensions), were 1.3 J/m² too high on average, and their differences hardly beat predicting none (1.15 against 1.26 J/m²). The work functions of 41 faces, nearly all of elements, were 0.31 eV off, and 0.11 eV too low on average. Works between other compounds, and the distance, are unchecked. About a fifth of the library was added after this comparison: most of its magnets, ordered alloys and semimetals, every crystal of over 24 atoms, and those with Pr, Nd or a noble gas.", "properties": {"work of separation": {"bar": "missed, with an error in a change of 1.18 J/m², against a bar of 0.45 and 1.44 for predicting no change", "least_change_taken_as_resolved": "1.45 J/m²"}, "contact potential": {"bar": "missed, with an error in a change of 0.41 eV, against a bar of 0.30 and 0.82 for predicting no change", "least_change_taken_as_resolved": "0.45 eV"}}}, "known_limit": "Where a line on other endings gives only their values, their warnings weren't printed. Such an ending may have a field, charge in its bands, next to no gap or rearranged atoms, as about half of those in a test of junctions did.", "warnings": ["Nothing tests whether the two crystals would react, or whether this interface could be grown. Other faces, endings or oxygen contents can give very different values."], "substrate": {"formula": "ZrAl3", "space_group": "I4/mmm", "lattice_lengths_A": [3.994, 3.994, 17.179], "face": "(001)", "cells_in_the_ending": 1, "outer_planes_before_relaxing": "Al₂, ZrAl at 2.2 Å", "bare_work_function_eV": 4.26}, "film": {"formula": "VNi3", "space_group": "I4/mmm", "lattice_lengths_A": [3.484, 3.484, 7.109], "face": "(001)", "cells_in_the_ending": 1, "outer_planes_before_relaxing": "Ni₂, VNi at 1.8 Å", "bare_work_function_eV": 4.57}, "fit": "5 cells of VNi₃(001) on 4 of ZrAl₃(001), with [2-10] along [010], in 63.8 Å² and 144 atoms; the film is strained by +2.5% and +2.5% in the plane and −2.6% along its normal", "values": {"work_of_separation_J_per_m2": 4.63, "shortest_distance_across_A": 2.34, "contact_potential_eV": 0.31}, "standard_errors": {"work_of_separation_J_per_m2": 0.18, "contact_potential_eV": 0.14, "shortest_distance_across_A": 0.02}, "definitions": {"work_of_separation_J_per_m2": "The energy to part the interface into two relaxed slabs, with the film still strained.", "shortest_distance_across_A": "The shortest distance between an atom of the substrate and one of the film.", "contact_potential_eV": "The film's work function less the substrate's, on the bare faces that join.", "standard_errors": "Rough allowances for tied endings, a field in a slab or charge in r²SCAN's bands. They aren't statistical, and leave out the method's own error."}, "search": ["the learned potential PET-MAD, with D3's dispersion, relaxed 32 placings of 4 pairs of endings, and has a work of separation of 4.70 J/m² for this one", "ZrAl₃ ends, before relaxing and in one cell of its face, in Al₂, ZrAl at 2.2 Å", "VNi₃ ends, before relaxing and in one cell of its face, in Ni₂, VNi at 1.8 Å"], "other_endings": ["in the same DFT with VNi₃ ending in VNi, Ni₂ at 1.8 Å, which ranks 0.36 J/m² behind: contact potential +0.58 eV and work of separation 4.28 J/m²", "in the same DFT with ZrAl₃ ending in ZrAl, Al₂ at 2.2 Å, which ranks 0.61 J/m² behind: contact potential +0.34 eV and work of separation 4.04 J/m²", "another pair of endings ties with the first, in this ranking or in the potential's alone, so its values could have come first"], "bonding": "shortest distance across 2.34 Å (Ni–Al, the film's atom first); contacts within 1.17 times their covalent radii and 0.7 Å of both atoms' shortest: Ni–Al 50.2 per nm² at 2.34–2.85 Å", "structure": {"cell_A": [[7.988, 0.0, 0.0], [0.0, 7.988, 0.0], [0.0, 0.0, 43.2]], "symbols": "Al Zr Al Al Zr Al Al Al Al Zr Al Al Zr Al Al Al Al Zr Al Al Zr Al Al Al Al Zr Al Al Zr Al Al Al Al Zr Al Al Zr Al Al Al Al Zr Al Al Zr Al Al Al Al Zr Al Al Zr Al Al Al Al Zr Al Al Zr Al Al Al V Ni Ni Ni V Ni Ni Ni V Ni Ni Ni V Ni Ni Ni V Ni Ni Ni V Ni Ni Ni V Ni Ni Ni V Ni Ni Ni V Ni Ni Ni V Ni Ni Ni V Ni Ni Ni V Ni Ni Ni V Ni Ni Ni V Ni Ni Ni V Ni Ni Ni V Ni Ni Ni V Ni Ni Ni V Ni Ni Ni V Ni Ni Ni V Ni Ni Ni", "substrate_atoms": 64, "positions_from_the_learned_potential_A": [[1.99, 2.0, 7.24], [3.99, 3.99, 7.41], [2.0, 3.99, 9.36], [3.99, 2.0, 9.36], [4.0, 3.99, 11.38], [2.0, 2.0, 11.55], [2.0, 3.99, 13.64], [3.99, 2.0, 13.64], [0.0, 0.0, 15.78], [2.0, 2.0, 15.89], [3.98, 2.01, 17.93], [1.98, 3.98, 17.93], [2.0, 2.0, 20.07], [4.0, 4.0, 19.86], [4.14, 1.37, 22.23], [2.62, 4.13, 22.22], [1.99, 5.99, 7.24], [3.99, 7.99, 7.41], [2.0, 0.0, 9.36], [3.99, 5.99, 9.36], [4.0, 7.99, 11.38], [2.0, 5.99, 11.55], [2.0, 7.99, 13.64], [3.99, 5.99, 13.64], [0.0, 3.99, 15.78], [2.0, 5.99, 15.89], [3.99, 5.98, 17.91], [2.01, 0.01, 17.93], [2.0, 5.99, 19.98], [4.0, 7.99, 19.86], [3.94, 6.56, 22.18], [1.39, 7.84, 22.22], [5.99, 2.0, 7.24], [7.99, 3.99, 7.41], [5.99, 3.99, 9.36], [0.0, 2.0, 9.36], [0.0, 3.99, 11.38], [5.99, 2.0, 11.55], [5.99, 3.99, 13.64], [7.99, 2.0, 13.64], [3.99, 0.0, 15.78], [5.99, 2.0, 15.89], [0.01, 1.98, 17.93], [6.0, 3.99, 17.91], [5.99, 1.99, 19.98], [7.99, 3.99, 19.86], [7.86, 2.61, 22.22], [5.42, 3.93, 22.18], [5.99, 5.99, 7.24], [7.99, 7.99, 7.41], [5.99, 0.0, 9.36], [0.0, 5.99, 9.36], [0.0, 7.99, 11.38], [5.99, 5.99, 11.55], [5.99, 7.99, 13.64], [7.99, 5.99, 13.64], [3.99, 3.99, 15.78], [5.99, 5.99, 15.89], [0.0, 6.0, 17.91], [5.98, 0.0, 17.91], [5.99, 5.99, 19.95], [0.0, 7.99, 19.86], [0.06, 5.41, 22.19], [6.57, 0.06, 22.19], [1.2, 7.58, 35.96], [0.4, 5.19, 35.94], [2.0, 5.98, 34.27], [7.59, 6.78, 34.27], [0.4, 5.19, 32.51], [1.2, 7.58, 32.54], [7.59, 6.78, 30.81], [2.0, 5.98, 30.81], [1.2, 7.58, 29.08], [0.4, 5.19, 29.08], [2.0, 5.98, 27.37], [7.59, 6.79, 27.35], [0.44, 5.21, 25.64], [1.23, 7.56, 25.62], [7.6, 6.82, 23.99], [2.0, 5.99, 23.72], [2.8, 4.39, 35.96], [2.0, 1.99, 35.94], [3.6, 2.79, 34.27], [1.2, 3.59, 34.27], [2.0, 1.99, 32.51], [2.8, 4.39, 32.54], [1.2, 3.59, 30.81], [3.6, 2.79, 30.81], [2.8, 4.39, 29.08], [2.0, 1.99, 29.08], [3.6, 2.8, 27.36], [1.19, 3.59, 27.36], [2.0, 1.99, 25.65], [2.77, 4.41, 25.62], [1.17, 3.59, 23.97], [3.59, 2.82, 23.97], [6.0, 5.99, 35.96], [5.2, 3.59, 35.94], [6.79, 4.39, 34.27], [4.4, 5.18, 34.27], [5.19, 3.59, 32.51], [5.99, 5.99, 32.54], [4.39, 5.19, 30.81], [6.79, 4.39, 30.81], [5.99, 5.98, 29.08], [5.19, 3.59, 29.08], [6.8, 4.39, 27.35], [4.4, 5.18, 27.35], [5.22, 3.55, 25.64], [5.99, 5.99, 25.62], [4.39, 5.15, 23.99], [6.83, 4.38, 23.99], [7.59, 2.79, 35.96], [6.79, 0.39, 35.94], [0.4, 1.19, 34.27], [5.99, 1.99, 34.27], [6.79, 0.39, 32.51], [7.59, 2.79, 32.54], [5.99, 1.99, 30.81], [0.4, 1.19, 30.81], [7.59, 2.79, 29.08], [6.79, 0.39, 29.08], [0.4, 1.18, 27.36], [5.99, 1.99, 27.37], [6.77, 0.43, 25.64], [7.57, 2.76, 25.62], [6.0, 1.99, 23.72], [0.4, 1.16, 23.97], [4.4, 1.19, 35.96], [3.6, 6.78, 35.94], [5.19, 7.58, 34.27], [2.8, 0.39, 34.27], [3.59, 6.78, 32.51], [4.4, 1.19, 32.54], [2.8, 0.39, 30.81], [5.19, 7.58, 30.81], [4.39, 1.19, 29.08], [3.6, 6.78, 29.08], [5.19, 7.58, 27.35], [2.8, 0.39, 27.35], [3.56, 6.76, 25.64], [4.42, 1.22, 25.62], [2.83, 0.39, 23.98], [5.15, 7.59, 23.99]], "relaxed_positions_A": [[1.99, 2.0, 7.24], [3.99, 3.99, 7.41], [2.0, 3.99, 9.36], [3.99, 2.0, 9.36], [4.0, 3.99, 11.38], [2.0, 2.0, 11.55], [2.0, 3.99, 13.64], [3.99, 2.0, 13.64], [0.0, 0.0, 15.78], [2.0, 2.0, 15.89], [3.98, 2.01, 17.94], [1.98, 3.98, 17.93], [2.0, 2.0, 20.15], [3.99, 4.0, 19.92], [4.17, 1.41, 22.26], [2.58, 4.17, 22.26], [1.99, 5.99, 7.24], [3.99, 7.99, 7.41], [2.0, 0.0, 9.36], [3.99, 5.99, 9.36], [4.0, 7.99, 11.38], [2.0, 5.99, 11.55], [2.0, 7.99, 13.64], [3.99, 5.99, 13.64], [0.0, 3.99, 15.78], [2.0, 5.99, 15.89], [3.99, 5.98, 17.91], [2.01, 0.01, 17.94], [2.0, 5.99, 20.0], [4.0, 7.99, 19.92], [3.98, 6.53, 22.2], [1.41, 7.81, 22.26], [5.99, 2.0, 7.24], [7.99, 3.99, 7.41], [5.99, 3.99, 9.36], [0.0, 2.0, 9.36], [0.0, 3.99, 11.38], [5.99, 2.0, 11.55], [5.99, 3.99, 13.64], [7.99, 2.0, 13.64], [3.99, 0.0, 15.78], [5.99, 2.0, 15.89], [0.01, 1.98, 17.93], [6.01, 3.99, 17.91], [5.99, 2.0, 20.0], [7.98, 3.99, 19.92], [7.81, 2.58, 22.26], [5.45, 3.97, 22.2], [5.99, 5.99, 7.24], [7.99, 7.99, 7.41], [5.99, 0.0, 9.36], [0.0, 5.99, 9.36], [0.0, 7.99, 11.38], [5.99, 5.99, 11.55], [5.99, 7.99, 13.64], [7.99, 5.99, 13.64], [3.99, 3.99, 15.78], [5.99, 5.99, 15.89], [0.0, 6.0, 17.91], [5.98, 0.0, 17.91], [5.99, 5.99, 20.0], [0.0, 7.98, 19.92], [0.02, 5.44, 22.2], [6.54, 0.02, 22.2], [1.2, 7.59, 36.04], [0.4, 5.19, 36.01], [2.0, 5.99, 34.35], [7.59, 6.79, 34.35], [0.4, 5.19, 32.59], [1.2, 7.59, 32.61], [7.59, 6.79, 30.89], [2.0, 5.99, 30.89], [1.2, 7.59, 29.16], [0.4, 5.19, 29.16], [2.0, 5.99, 27.43], [7.59, 6.79, 27.41], [0.42, 5.21, 25.71], [1.24, 7.56, 25.67], [7.59, 6.83, 24.04], [2.0, 5.99, 23.8], [2.8, 4.39, 36.04], [2.0, 1.99, 36.01], [3.6, 2.79, 34.35], [1.2, 3.59, 34.35], [2.0, 1.99, 32.59], [2.8, 4.39, 32.61], [1.2, 3.59, 30.89], [3.6, 2.79, 30.89], [2.8, 4.39, 29.16], [2.0, 1.99, 29.16], [3.59, 2.8, 27.42], [1.19, 3.59, 27.42], [2.0, 1.99, 25.73], [2.75, 4.42, 25.67], [1.16, 3.58, 24.02], [3.58, 2.84, 24.02], [6.0, 5.99, 36.04], [5.19, 3.59, 36.01], [6.79, 4.39, 34.35], [4.4, 5.19, 34.35], [5.19, 3.59, 32.59], [5.99, 5.99, 32.61], [4.39, 5.19, 30.89], [6.79, 4.39, 30.89], [5.99, 5.99, 29.16], [5.19, 3.59, 29.16], [6.8, 4.39, 27.41], [4.39, 5.18, 27.41], [5.21, 3.58, 25.71], [5.99, 5.99, 25.68], [4.39, 5.15, 24.04], [6.83, 4.39, 24.04], [7.59, 2.79, 36.04], [6.79, 0.4, 36.01], [0.4, 1.2, 34.35], [5.99, 1.99, 34.35], [6.79, 0.4, 32.59], [7.59, 2.8, 32.61], [5.99, 1.99, 30.89], [0.4, 1.2, 30.89], [7.59, 2.79, 29.16], [6.79, 0.4, 29.16], [0.4, 1.19, 27.42], [5.99, 1.99, 27.43], [6.78, 0.41, 25.71], [7.56, 2.75, 25.67], [5.99, 1.99, 23.8], [0.42, 1.15, 24.02], [4.4, 1.2, 36.04], [3.6, 6.79, 36.01], [5.19, 7.59, 34.35], [2.8, 0.4, 34.35], [3.59, 6.79, 32.59], [4.4, 1.2, 32.61], [2.8, 0.4, 30.89], [5.19, 7.59, 30.89], [4.39, 1.2, 29.16], [3.6, 6.79, 29.16], [5.19, 7.59, 27.41], [2.8, 0.4, 27.42], [3.58, 6.77, 25.71], [4.42, 1.24, 25.67], [2.84, 0.41, 24.02], [5.15, 7.59, 24.04]], "largest_force_eV_per_A": 0.055}, "run_times": ["structure search with the learned potential PET-MAD and D3 (144 atoms): 248 s on 16 vCPUs (AMD EPYC).", "r²SCAN+rVV10 relaxation of a slab in our DFT code, 7 runs (64 to 144 atoms): 29 to 959 s each on 16 vCPUs (AMD EPYC, Intel Xeon).", "r²SCAN+rVV10 single point of a slab in our DFT code, 7 runs (64 to 144 atoms): 21 to 291 s each on 16 vCPUs (AMD EPYC, Intel Xeon)."]}